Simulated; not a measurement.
{"formula": "KAl3(SO4)2(OH)6", "space_group": "R-3m", "property": "sound speeds, the Debye temperature, and rough estimates of the thermal conductivity", "method": {"name": "Christoffel's equation for sound, starting from the crystal as relaxed in vdW-DF2", "program": "VASP 6.6.1", "run_in": "vdW-DF2", "by_quantity": ["Debye temperature, longitudinal speed of sound, transverse speed of sound: vdW-DF2, from the elastic constants"], "in_general": "The elastic constants, from strained cells in the ground state's own method, give the speeds and the Debye temperature. Cahill's model gives the conductivity of a glass, and Slack's formula a rough one for the crystal, with no scattering calculated and the anharmonicity guessed from Poisson's ratio. In our test on 51 measured crystals, with r²SCAN's elastic constants, Slack's was typically off by a factor of 2.6, either way. The ground state's own program gives the stresses. Our own scripts fit the elastic constants to them, and apply the published formulas."}, "values": {"longitudinal_sound_speed_of_a_polycrystal_in_km/s": 6.83, "shear_sound_speed_of_a_polycrystal_in_km/s": 4.23, "Debye_mean_of_the_sound_speeds_in_km/s": 4.58, "highest_sound_speed_in_any_direction_in_km/s": 8.01, "lowest_sound_speed_in_any_direction_in_km/s": 3.75, "acoustic_impedance_of_a_polycrystal_in_MRayl": 18.2, "Debye_temperature_from_the_elastic_constants_in_K": 635, "least_lattice_thermal_conductivity_at_300_K_by_Cahill's_model_in_W/(m_K)": 1.44, "lattice_thermal_conductivity_at_300_K_by_Slack's_formula_in_W/(m_K)": 7.1}, "structure": {"cell": {"a": 7.112, "c": 17.674}, "sites": [["K", "3a", 0, 0, 0], ["Al", "9d", 0.5, 0, 0.5], ["H", "18h", 0.1381, 0.8619, 0.5537], ["S", "6c", 0, 0, 0.3034], ["O", "6c", 0, 0, 0.3871], ["O", "18h", 0.1155, 0.8845, 0.7261], ["O", "18h", 0.1261, 0.8739, 0.1401]], "relaxed_in": "vdW-DF2", "starting_structure": "a measured one from the Crystallography Open Database"}, "notes_on_the_results": {"notes": ["Sound, from the elastic constants by VASP's vdW-DF2: in a polycrystal 6.83 km/s lengthwise and 4.23 in shear, from a bulk modulus of 60.9 GPa, a shear modulus of 47.7 GPa and a density of 2.66 g/cm³. Its acoustic impedance is 18.2 MRayl.", "The three waves' speeds in km/s are 7.99, 4.89 and 3.92 along a; 5.10, 3.96 and 3.96 along c. Over all directions they range from 3.75 to 8.01.", "Debye temperature: 635 K, from a mean speed of 4.58 km/s, which is over the single crystal's directions and weights the slowest waves most.", "Cahill's model gives 1.44 W/(m K) at 300 K for the conductivity that its lattice would have as a glass, which is roughly the least that it could have.", "Slack's formula gives 7.1 W/(m K) at 300 K, for 26 atoms in the primitive cell and a Grüneisen parameter of 1.24, which is only guessed from Poisson's ratio, 0.19. No scattering of phonons was calculated."]}, "run_times": {"this_calculation": ["The learned potential PET-OMat, finite-difference Hessian to precondition DFT's relaxation, 5 runs (26 atoms): 12 to 13 s each on 4 vCPUs (AMD EPYC), summing to 64 s.", "VASP, vdW-DF2 relaxation in a fixed cell for the elastic constants, 5 runs (26 atoms, 4×4×4 k-mesh): from 2.0 min (2 steps) to 5.0 min (4 steps) on 32 vCPUs, summing to 19 min.", "Together these used 10 vCPU-hours."]}}